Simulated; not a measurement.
{"formula": "Na2LiAlF6", "space_group": "P2_1/c", "property": "spin–orbit splittings at the band edges", "method": {"name": "r²SCAN with spin–orbit coupling", "program": "dft", "known_error": "In our tests on 11 semiconductors with no atom heavier than tellurium, r²SCAN's split-off energies were typically 5% under the measured ones (in Carrier and Wei, arXiv:cond-mat/0403409), while its gaps are usually too narrow, and its spin splittings have had only one test against measurement (Sakano et al., arXiv:1205.3005)."}, "notes": ["The bands, and so the gap, were made self-consistent with spin–orbit coupling, with no atom moved.", "The crystal has an inversion, which with time reversal keeps every level twofold, so no band's spins are split.", "Coordinates of k are in the reciprocal axes of the conventional cell.", "The remaining notes are on the crystal's structure and ground state.", "The gap of a halide in r²SCAN is typically 25 to 35% too narrow, by our tests."], "caution": "The crystal's structure or ground state is in some doubt; see the notes after the results.", "structure": {"cell": {"a": 5.222, "b": 5.338, "c": 9.063, "beta": 125.05}, "sites": [["Na", "4e", 0.239, 0.0468, 0.7497], ["Li", "2a", 0, 0, 0], ["Al", "2d", 0.5, 0, 0.5], ["F", "4e", 0.1816, 0.1935, 0.4605], ["F", "4e", 0.2674, 0.7225, 0.457], ["F", "4e", 0.3432, 0.0217, 0.2636]], "relaxed_in": "r²SCAN", "starting_structure": "a measured one from the Crystallography Open Database"}, "values": {"r²SCAN_gap_without_the_coupling_eV": 8.56, "r²SCAN_gap_with_the_coupling_eV": 8.55, "valence_top_at": "near k = (0.08, 0, 0.08)", "conduction_bottom_at": "Γ", "valence_spin_splitting_meV": 0, "valence_spin_splitting_coefficient_α_eV_Å": 0, "conduction_spin_splitting_meV": 0, "conduction_spin_splitting_coefficient_α_eV_Å": 0}, "ground_state": {"method": "r²SCAN", "program": "dft", "energy_above_hull_meV_per_atom": 0, "magnetic_order": "none"}, "notes_on_the_results": {"notes": ["Without the coupling, neither edge is a threefold level that lies clear of the other bands, so no split-off energy is given.", "The remaining notes are on the crystal's structure and ground state.", "Learned potentials relaxed some other structures of this formula and put them higher, and DFT didn't calculate them, so one may still be lower."]}, "run_times": {"this_property": ["r²SCAN+SOC single point with band energies (20 atoms, 48 k-points, with a search for the band edges over many further k-points): 10 s on 16 vCPUs (AMD EPYC)."]}}